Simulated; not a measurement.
{"formula": "Sr3NiP2", "space_group": "Pnma", "property": "effective masses", "method": {"name": "r²SCAN+rVV10 without spin–orbit coupling or phonons, as the bare bands' conductivity masses, averaged over each edge's carriers at 300 K", "program": "The DFT code and BoltzTraP2 26.3.1", "known_error": "Our tests don't cover masses that fail their checks, or that are from a gap under 0.1 eV."}, "notes": ["Carrier masses, by BoltzTraP2 on the DFT code's bands in r²SCAN+rVV10 without spin–orbit coupling, whose gap is 0.08 eV. They are averaged over the carriers in all of a band edge's valleys at 300 K, with one relaxation time. The figures in these notes are only a guide, and aren't given as values."], "caution": "Some of these results are doubtful; see the notes after them.", "values": {"electron_mass_mₑ": null, "hole_mass_mₑ": null}, "structure": {"cell": {"a": 11.722, "b": 4.246, "c": 11.942}, "sites": [["Sr", "4c", 0.061, 0.25, 0.1228], ["Sr", "4c", 0.2071, 0.25, 0.8039], ["Sr", "4c", 0.3809, 0.25, 0.0538], ["Ni", "4c", 0.1258, 0.25, 0.3613], ["P", "4c", 0.2983, 0.25, 0.4817], ["P", "4c", 0.4634, 0.25, 0.8166]], "relaxed_in": "r²SCAN+rVV10", "starting_structure": "a calculated one from the Alexandria database"}, "ground_state": {"method": "r²SCAN+rVV10", "program": "dft", "energy_above_hull_meV_per_atom": 81, "magnetic_order": "none"}, "notes_on_the_results": {"notes": ["Electrons, whose edge lies at Γ: 0.76 mₑ along c, 1.32 along b and 2.73 along a, with a harmonic mean of 1.23. Their density-of-states mass, with all bands and valleys, is 1.69 mₑ. At the edge's own wavevector, the next band lies 0.14 eV higher. Among the states within 0.1 eV of the edge, that vertical distance falls to zero.", "Holes, whose edge lies at Γ: 0.31 mₑ along b, 10.4 along c and 10.9 along a, with a harmonic mean of 0.88. Their density-of-states mass, with all bands and valleys, is 3.36 mₑ. At the edge's own wavevector, the next band lies 0.05 eV lower. Among the states within 0.1 eV of the edge, that vertical distance falls to zero.", "With a gap under 0.1 eV the masses are unsure, since a slight error in the levels could close it, or change a light mass greatly.", "The remaining notes are on the crystal's structure and ground state.", "In r²SCAN+rVV10, a gap as narrow as this crystal's is often half the real one, or less."]}, "run_times": {"this_property": ["r²SCAN+rVV10 single point with band energies, 7 runs (24 atoms, 84 k-points): from 16 s (bands at 1 k-point) to 93 s (bands at 320 k-points) on 16 vCPUs (Intel Xeon), summing to 5.6 min.", "BoltzTraP2, band interpolation and Boltzmann transport (24 atoms, 12 bands, 595 irreducible k-points): 10 s on 4 vCPUs (AMD EPYC).", "Together these used 90 vCPU-minutes."]}}